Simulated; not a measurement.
{"formula": "Ti4Nb2In3", "space_group": "C2/m", "property": "Bader charges", "method": {"name": "r²SCAN, with Bader's analysis of the density", "program": "our DFT code", "known_error": "In our tests on over 100 crystals, our DFT code's and VASP's mean charges of an element differed by 0.01 e in the median, and by about 0.3 e at most, in perchlorates, where our DFT code's match a calculation with all the electrons."}, "notes": ["Sites are numbered by element in the order of the structure's list, and are given only where an element's atoms differ by 0.05 e or more.", "A Bader charge is not an oxidation state: in a salt it's usually smaller, and in an alloy it also counts how the atoms share the space.", "Our own script averages the atoms' charges, and gives any maximum of the density on a bond between two like atoms of a non-metal or metalloid to those atoms.", "Electrons between the atoms, as in an electride, count as an atom's unless the density has a maximum there."], "caution": "The crystal's structure or ground state is in some doubt; see the notes after the results.", "structure": {"cell": {"a": 14.385, "b": 3.265, "c": 7.738, "beta": 110.84}, "sites": [["Ti", "4i", 0.2001, 0, 0.3298], ["Ti", "4i", 0.4582, 0, 0.6663], ["Nb", "4i", 0.3268, 0, 0.997], ["In", "2a", 0, 0, 0], ["In", "4i", 0.1328, 0, 0.6623]], "relaxed_in": "r²SCAN", "starting_structure": "a calculated one from the Alexandria database"}, "values": {"mean_charges_e": {"Ti": 0.68, "Nb": 0.07, "In": -0.96}, "charges_of_unlike_sites_e": {"Ti1": 0.63, "Ti2": 0.73, "In1": -0.88, "In2": -0.99}, "mean_basin_volumes_Å3": {"Ti": 14.6, "Nb": 19.5, "In": 24.2}}, "ground_state": {"method": "r²SCAN", "program": "our DFT code", "energy_above_hull_meV_per_atom": 74, "magnetic_order": "antiferromagnetic"}, "notes_on_the_results": {"notes": ["The remaining notes are on the crystal's structure and ground state.", "Only some starts reach its moments, and DFT often gives such a metal moments that the real one lacks, so this one's may not be real.", "In its magnetic order, a distortion strains the crystal by up to 0.3% and shifts atoms by up to 0.02 Å, which is averaged out in the structure that is given."]}, "run_times": {"this_property": ["Our DFT code, r²SCAN single point with Bader charges (18 atoms, 280 k-points, spin-polarised): 1.7 min on 16 vCPUs (AMD EPYC)."]}}